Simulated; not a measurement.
{"formula": "SrAlSiN3", "space_group": "P2_1", "property": "spontaneous polarisation and its reversal", "method": {"name": "r²SCAN, by the Berry phase along a path from a relaxed non-polar structure, at 0 K", "program": "The DFT code, with our own scripts for that structure, the path, the branch and the barrier", "known_error": "In our tests on 22 ferroelectric phases, the polarisation at 0 K was typically 28% from the one measured at finite temperature and usually too high, by half or more in all five with barriers under 5 meV per atom. At worst it was 6.6 times the measured one in SrBi₂Ta₂O₉ and 3.5 times in Sn₂P₂S₆, or 1.9 and 2.3 times other published values, which we took up only after seeing those misses. No measurement tests the barrier or the field."}, "notes": ["The polarisation by this route is the change from the reference, a non-polar structure halfway to the reversed crystal, on the one branch that the Berry phase follows over 7 points of a path from there to the crystal, which are interpolated and not relaxed. It is the charge that this route carries, and one that moves other atoms, or turns whole molecules, can give another size or the opposite sign.", "The reference was relaxed with its symmetry held, and is given with its own axes, origin and order of sites.", "The reference is the top of the path. Another route could be easier.", "The ideal field comes from the path's steepest slope of the energy against the polarisation, with the whole crystal turning over at once. Real crystals switch at far lower fields, by moving the walls between domains, if they don't break down first.", "Of six far references that were found, DFT was given only the two that a learned potential, PET-OMat, chose after relaxing each itself. No value here is the potential's.", "References were sought only in the crystal's primitive cell. An antipolar order that needs a larger cell wasn't tried, and could lie far lower, even below the crystal.", "The remaining notes are on the crystal's structure and ground state.", "The gap in r²SCAN is typically 20 to 30% too narrow, by our tests."], "caution": "Some of these results are doubtful; see the notes after them.", "structure": {"cell": {"a": 5.692, "b": 5.16, "c": 5.725, "beta": 119.35}, "sites": [["Sr", "2a", 0.1835, 0, 0.1891], ["Al", "2a", 0.4737, 0.982, 0.8266], ["Si", "2a", 0.1708, 0.4875, 0.5277], ["N", "2a", 0.1386, 0.1572, 0.6033], ["N", "2a", 0.2831, 0.5005, 0.2996], ["N", "2a", 0.3825, 0.6331, 0.8354]], "relaxed_in": "r²SCAN", "starting_structure": "a calculated one from the Materials Project"}, "values": {"spontaneous_polarisation_μC_per_cm2": null, "switching_barrier_upper_bound_meV_per_atom": 260, "polar_well_depth_upper_bound_meV_per_atom": 260, "ideal_switching_field_upper_bound_MV_per_cm": 142, "polarisation_by_this_route_μC_per_cm2": 61.3, "its_components_along_the_axes_μC_per_cm2": {"b": 61.4}, "quanta_between_branches_μC_per_cm2": {"b": 56.4}, "shifts_along_the_polarisation_Å": {"Sr": 0.36, "Al": 0.27, "Si": 0.3, "N1": -0.12, "N2": 0.36, "N3": -0.24}, "reference_band_gap_eV": 2.88, "reference_energy_above_the_crystal_meV_per_atom": 260, "reference_structure": {"space_group": "C222_1", "cell": {"a": 5.288, "b": 9.764, "c": 5.205}, "sites": [["Sr", "4b", 0, 0.2485, 0.25], ["Al", "4b", 0, 0.5699, 0.25], ["Si", "4b", 0, 0.9357, 0.25], ["N", "4a", 0.2661, 0, 0], ["N", "4a", 0.7921, 0, 0], ["N", "4b", 0, 0.7596, 0.25]]}}, "ground_state": {"method": "r²SCAN", "program": "dft", "energy_above_hull_meV_per_atom": 6, "magnetic_order": "none"}, "notes_on_the_results": {"notes": ["The polarisation is given as this route's and not as the crystal's, since the route carries so little charge for its barrier that a field is unlikely to drive it.", "The shifts of the crystal's sites run from the reference to the crystal, and are measured from the mean of the N atoms. The largest shift in any direction is 0.65 Å, of Si.", "The path has a gap at every point that was calculated.", "Another reference, in space group P2_1/m, lies 341 meV per atom above the crystal. Its unrelaxed path's barrier is 341 meV per atom. By that route the polarisation would be 108 μC/cm² along −b, since other atoms end in other places, and so more or less charge is carried across the crystal.", "Another reference, in space group C2/m, lies 260 meV per atom above the crystal, so the polar well is at most that deep. Its unrelaxed path's barrier is 373 meV per atom. It gives the same polarisation.", "The search went on to far references, which take a large shear, or a shift of over 1.2 Å for some atom or 0.56 Å as a root mean square. Their paths' values are printed only for comparison, since a real crystal may well not switch by so long a route.", "A far one, in space group C222_1, lies 408 meV per atom above the crystal. Its unrelaxed path's barrier is 713 meV per atom, and it carries 33.1 μC/cm²."]}, "run_times": {"this_property": ["r²SCAN relaxation, 7 runs (12 atoms): from 10 s (72 k-points, 2 steps) to 30 s (72 k-points, 16 steps) on 4 vCPUs (AMD EPYC), summing to 2.2 min.", "r²SCAN relaxation, 3 runs (12 atoms): from 9 s (64 k-points, 8 steps) to 13 s (7×7×7 k-mesh, 2 steps) on 16 vCPUs (AMD EPYC), summing to 31 s.", "r²SCAN single point, 4 runs (12 atoms): from 16 s (300 k-points) to 18 s (240 k-points) on 4 vCPUs (AMD EPYC), summing to 68 s.", "r²SCAN single point with band energies, 2 runs (12 atoms, 64 k-points): 9 s (bands at 203 k-points) and 10 s (bands at 126 k-points) on 16 vCPUs (AMD EPYC).", "r²SCAN single point with band energies, 7 runs (12 atoms): from 7 s (64 k-points, bands at 15 k-points) to 24 s (48 k-points, bands at 83 k-points) on 4 vCPUs (AMD EPYC), summing to 91 s.", "r²SCAN single point with Berry-phase polarisation, 16 runs (12 atoms): from 16 s (252 k-points) to 25 s (7×7×7 k-mesh) on 16 vCPUs, summing to 5.5 min.", "r²SCAN single point with Berry-phase polarisation, 15 runs (12 atoms): from 18 s (5×5×5 k-mesh) to 47 s (252 k-points) on 4 vCPUs (AMD EPYC), summing to 7.9 min.", "The learned potential PET-OMat, screening of polarisation-switching paths (12 atoms, 6 paths): 30 s on 4 vCPUs (AMD EPYC).", "Together these used 2.6 vCPU-hours."]}}